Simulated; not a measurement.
{"formula": "Ti3Pt4Bi2Sb2", "space_group": "I-42m", "property": "Mössbauer parameters", "of": {"nucleus": "121Sb"}, "method": {"name": "r²SCAN", "program": "dft", "known_error": "In our tests its isomer shifts missed 16 measured ones by 0.5 mm/s on average, and its quadrupole couplings missed 83 measured ones of various elements, three of them Sb's, by 10% in the median."}, "notes": ["The parameters are for atoms at rest. Velocities are for the γ ray of 37.13 keV. The coupling is eQVzz, for the ground level's tabulated quadrupole moment Q of −543 mb (Stone, IAEA, INDC(NDS)-0833, 2021).", "The isomer shift is against InSb, from the density at the nucleus by a straight line that is fitted to the measured shifts of 16 sites. In our tests that line put InSb itself at +0.47 mm/s, and not at zero. How well it ranks similar crystals hasn't been tested.", "Spin–orbit coupling is left out, which can move the gradients at and beside Pt, Bi and Sb. In our tests it moved some heavy elements' by next to nothing, and Bi's in Bi₂Se₃ by over half."], "caution": "The crystal's structure or ground state is in some doubt; see the notes after the results.", "values": {"sites": {"Sb": {"isomer_shift_mm_per_s": 1.88, "quadrupole_coupling_mm_per_s": 3.5, "Vzz_1e21_V_per_m2": -7.97, "asymmetry": 0.02, "Vzz_axis": "at right angles to c"}}}, "structure": {"cell": {"a": 6.258, "c": 12.417}, "sites": [["Ti", "2a", 0, 0, 0], ["Ti", "4d", 0, 0.5, 0.25], ["Pt", "8i", 0.2304, 0.2304, 0.1356], ["Bi", "4c", 0, 0.5, 0], ["Sb", "4e", 0, 0, 0.2688]], "relaxed_in": "r²SCAN", "starting_structure": "a calculated one from the Open Quantum Materials Database"}, "ground_state": {"method": "r²SCAN", "program": "dft", "energy_above_hull_meV_per_atom": 16, "magnetic_order": "none"}, "notes_on_the_results": {"notes": ["By Löwdin's projections, Sb's valence shell holds 1.63 s and 3.63 p electrons, of which the p orbital along the axis of Vzz holds 1.27 electrons, and the two across it 1.18 each on average. These counts move charge from anions to cations, so they compare only between sites with like neighbours, and to about 0.03 electron. In our tests an imbalance of under 0.2 electron followed the gradient poorly. In a few test crystals an s electron was worth about −19 mm/s of shift, and a p electron +1.", "The remaining notes are on the crystal's structure and ground state.", "Without spin–orbit coupling, a narrow gap in r²SCAN of a compound of Sb, Te, Hg or Tl can be too wide as well as too narrow."]}, "run_times": {"this_property": ["r²SCAN single point with electric field gradients (11 atoms, 147 k-points): 23 s on 4 vCPUs (AMD EPYC).", "r²SCAN single point (11 atoms, 147 k-points): 30 s on 4 vCPUs (AMD EPYC).", "Together these used 3.5 vCPU-minutes."]}}